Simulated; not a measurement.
{"formula": "Zr5FeBi2", "space_group": "Pbam", "property": "orbital make-up of the electronic states", "method": {"name": "r²SCAN, with Löwdin's projections of the states", "program": "our DFT code", "known_error": "In our tests on 61 crystals, our DFT code and VASP agreed within 0.05 eV on a centre and 1 point on a share nine times in ten, but another choice of orbitals often changes a share by 10 to 60% of itself, and typically moves a centre by 0.1 eV, or by 0.3 for an early metal's d and 0.7 for a metal's p."}, "notes": ["Our DFT code projects the states on free atoms' orbitals, made orthogonal by Löwdin's method, and our own script averages over energy, so counts and shares are approximate.", "A shell's centre is the mean energy of the middle 80% of its filled states, over all its element's atoms, and its marks are the means around their 10% and 90% points. Its count includes its share of the bonds, so a formally empty shell has one too.", "Energies are from the Fermi level, and states are counted down to −12 eV, or −17 for Zr 4d, Bi 6s and Bi 6p. A shell may have gaps between its marks, so its centre is a mean and needn't be a level. Weight in a distant band can pull a mark far out, and the centre too.", "Densities of states are of both spins, and are converged to about 5%, except beside narrow peaks and in dips. Those at the Fermi level are averaged over about 0.1 eV, so beside a steep edge they take in its tail.", "The rest of the states lies in shells that aren't named, such as most elements' outer s, or in no orbital, as between the atoms. Most metals' empty p shells aren't projected on, so their neighbours' counts and shares take in part of that weight.", "These states are calculated without spin–orbit coupling, which would split Bi 6p.", "The remaining notes are on the crystal's structure and ground state.", "r²SCAN puts the magnetic metals Cr, Fe and Co too low in energy beside many of their compounds, so one that has been made can seem unstable, most of all where that element is among its competing phases.", "r²SCAN can give a metal moments that are too large, or that the real one lacks, and can choose the wrong order."], "values": {"filled_shells": {"Zr 4d": {"electrons_per_atom": 3.2, "centre_eV": -1.92, "lower_mark_eV": -4.3, "upper_mark_eV": -0.3}, "Fe 3d": {"electrons_per_atom": 6.9, "centre_eV": -2.17, "lower_mark_eV": -2.9, "upper_mark_eV": -1.1}, "Bi 6s": {"electrons_per_atom": 1.6, "centre_eV": -11.94, "lower_mark_eV": -12.4, "upper_mark_eV": -10.7}, "Bi 6p": {"electrons_per_atom": 3.7, "centre_eV": -3.65, "lower_mark_eV": -5.1, "upper_mark_eV": -2.0}}, "states_at_the_fermi_level_per_eV_per_atom": 0.59, "mean_states_per_eV_per_atom_in_ranges_from_the_fermi_level": {"−1.5 to 0 eV": 0.78, "−0.3 to 0 eV": 0.73, "0 to 0.3 eV": 0.61, "0 to 1.5 eV": 0.81}, "shares_at_the_fermi_level_percent": {"Zr 4d": 75, "Fe 3d": 10, "Bi 6p": 4, "the rest": 10}, "states_at_the_fermi_level_per_eV_per_atom_of_its_element": {"Zr 4d": 0.71, "Fe 3d": 0.46, "Bi 6s": 0.008, "Bi 6p": 0.096}}, "structure": {"cell": {"a": 7.38, "b": 11.731, "c": 4.178}, "sites": [["Zr", "2a", 0, 0, 0], ["Zr", "4g", 0.1324, 0.3142, 0], ["Zr", "4h", 0.1846, 0.5653, 0.5], ["Fe", "2c", 0, 0.5, 0], ["Bi", "4h", 0.0724, 0.8222, 0.5]], "relaxed_in": "r²SCAN", "starting_structure": "a calculated one from the Alexandria database"}, "ground_state": {"method": "r²SCAN", "program": "our DFT code", "energy_above_hull_meV_per_atom": 90, "magnetic_order": "ferrimagnetic"}, "notes_on_the_results": {"notes": ["Within 1.5 eV of the Fermi level the density of states, per eV and atom and averaged over about 0.1 eV, is highest (1.01) at +1.40 eV. Within 1.5 eV of the Fermi level it is lowest (0.55) at +0.10 eV."]}, "run_times": {"this_property": ["Our DFT code, r²SCAN single point with density of states, 2 runs (16 atoms, 135 k-points, 864-point k-mesh for the density of states, spin-polarised): 3.2 to 6.2 min each on 16 vCPUs (Intel Xeon)."]}}